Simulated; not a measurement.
{"formula": "RbAlAs2O7", "space_group": "P-1", "property": "Seebeck coefficient against doping and temperature", "of": {"carriers": "holes"}, "method": {"name": "Boltzmann equation at a constant relaxation time, on HSE06's bands with spin–orbit coupling, as our own script fitted them to its levels and r²SCAN's", "program": "The DFT code and BoltzTraP2 26.3.1", "known_error": "In our only tests with gaps over 1 eV in r²SCAN, on three oxides and TiCoSb, whose gaps reach 2.2 eV, it fell short of all 14 measured coefficients, typically by a third."}, "notes": ["BoltzTraP2 interpolated the bands from 235 k-points that symmetry leaves distinct, and misses further points near the edges by about 1 meV.", "Each mass is that of one parabolic band with as many holes and the same conductivity or Seebeck coefficient.", "The values without an axis are for grains of all orientations side by side. In so low a symmetry the axes are the conductivity's principal ones, which are found anew at each doping and temperature.", "While one sign of carrier conducts, the coefficient depends on how the relaxation time changes with energy, and not on its length. The second set of values has scattering in proportion to the density of states, which in doped crystals missed measurements by more, nearly always falling short, and sometimes had the wrong sign.", "The highest power factor is sought among the dopings of 10¹⁷ to 10²¹ per cm³ that give the coefficient the carriers' own sign, and leave the Fermi level within 0.5 eV of the gap.", "Doping only moves the Fermi level in the static crystal's bands, which is crude at 10²¹ per cm³. Phonon drag and polarons are left out, and whether the crystal can be so doped or so heated isn't calculated.", "The remaining notes are on the crystal's structure and ground state.", "The gap in r²SCAN is typically 20 to 30% too narrow, by our tests."], "caution": "Some of these results are doubtful; see the notes after them.", "values": {"net_doping_per_cm3": [1e+18, 1e+19, 1e+20, 1e+21], "seebeck_coefficient_microvolt_per_K": {"300 K": [720, 522, 324, 130], "600 K": [765, 567, 368, 166], "900 K": [792, 593, 394, 194]}, "seebeck_coefficient_with_scattering_by_density_of_states_microvolt_per_K": {"300 K": [694, 495, 300, 125], "600 K": [758, 559, 361, 162], "900 K": [781, 583, 384, 183]}, "seebeck_coefficient_by_axis_microvolt_per_K": {"best conducting": {"300 K": [736, 538, 340, 144], "600 K": [771, 573, 374, 169], "900 K": [789, 591, 392, 189]}, "second": {"300 K": [695, 497, 299, 103], "600 K": [746, 548, 350, 150], "900 K": [779, 581, 382, 183]}, "third": {"300 K": [706, 508, 310, 116], "600 K": [776, 578, 380, 187], "900 K": [834, 635, 438, 246]}}, "conductivity_over_relaxation_time_1e18_per_ohm_m_s": {"300 K": [0.0045, 0.045, 0.45, 4.0], "600 K": [0.0034, 0.034, 0.34, 3.1], "900 K": [0.0026, 0.026, 0.26, 2.3]}, "conductivity_over_relaxation_time_by_axis_1e18_per_ohm_m_s": {"best conducting": {"300 K": [0.0079, 0.079, 0.79, 7.8], "600 K": [0.0066, 0.066, 0.65, 6.1], "900 K": [0.005, 0.05, 0.5, 4.6]}, "second": {"300 K": [0.0044, 0.043, 0.42, 3.3], "600 K": [0.0027, 0.027, 0.27, 2.3], "900 K": [0.0019, 0.019, 0.19, 1.7]}, "third": {"300 K": [0.0013, 0.013, 0.13, 1.1], "600 K": [0.00097, 0.0097, 0.096, 0.86], "900 K": [0.00083, 0.0083, 0.082, 0.78]}}, "fermi_level_below_the_valence_band_top_eV": {"300 K": [-0.16, -0.1, -0.04, 0.03], "600 K": [-0.37, -0.25, -0.13, 0.0], "900 K": [-0.6, -0.42, -0.24, -0.05]}, "conductivity_mass_in_electron_masses": {"300 K": [6.2, 6.2, 6.3, 7.0], "600 K": [8.2, 8.2, 8.3, 9.1], "900 K": [11, 11, 11, 12]}, "seebeck_mass_in_electron_masses": {"300 K": [5.8, 5.8, 5.7, 5.0], "600 K": [4.1, 4.1, 4.0, 3.5], "900 K": [3.4, 3.4, 3.3, 3.0]}, "highest_power_factor_over_relaxation_time_1e10_W_per_m_K2_s": {"300 K": 7.6, "600 K": 8.7, "900 K": 8.8}, "doping_at_that_power_factor_per_cm3": {"300 K": 6e+20, "600 K": 7e+20, "900 K": 1e+21}, "seebeck_coefficient_at_that_power_factor_microvolt_per_K": {"300 K": 178, "600 K": 193, "900 K": 197}, "gap_of_these_bands_eV": 5.44}, "structure": {"cell": {"a": 6.264, "b": 6.351, "c": 8.261, "alpha": 96.6, "beta": 103.98, "gamma": 102.7}, "sites": [["Rb", "1a", 0, 0, 0], ["Rb", "1b", 0, 0, 0.5], ["Al", "2i", 0.3762, 0.6859, 0.2288], ["As", "2i", 0.1766, 0.472, 0.8139], ["As", "2i", 0.4919, 0.2427, 0.3364], ["O", "2i", 0.0909, 0.677, 0.2712], ["O", "2i", 0.2258, 0.6457, 0.9922], ["O", "2i", 0.2238, 0.6381, 0.66], ["O", "2i", 0.3272, 0.3791, 0.2231], ["O", "2i", 0.3356, 0.2925, 0.8141], ["O", "2i", 0.4221, 0.9896, 0.2283], ["O", "2i", 0.4705, 0.2538, 0.5333]], "relaxed_in": "r²SCAN", "starting_structure": "a measured one from the Crystallography Open Database"}, "ground_state": {"method": "r²SCAN", "program": "dft", "energy_above_hull_meV_per_atom": 0, "magnetic_order": "none"}, "notes_on_the_results": {"notes": ["The holes are so heavy that they may hop rather than move in bands, which the calculation assumes.", "The bands are r²SCAN's, corrected by a fit to HSE06's own levels at 40 k-points. Near the edges the fit misses a point that is left out of it by about 2 meV, on average.", "The bands have a gap of 5.44 eV, against a gap of 4.20 eV in r²SCAN with spin–orbit coupling.", "Within 0.3 eV of their top, the valence bands have maxima at the zone-boundary point k = (0, 0, 0.5) (one valley) and at the zone-boundary point k = (0, 0, 0.5) (one valley, 0.21 eV lower). Here k is in the reciprocal axes of the conventional cell. Valleys with a barrier of under 15 meV between them count as one."]}, "run_times": {"this_property": ["r²SCAN+SOC single point with band energies, 6 runs (22 atoms, 40 k-points): from 22 s (bands at 4 k-points) to 57 s (bands at 80 k-points) on 16 vCPUs (AMD EPYC), summing to 4.1 min.", "Gaussian-process model of a hybrid's correction to the bands, 3 runs: 2 to 3 s each on 4 vCPUs (Intel Xeon), summing to 7 s.", "HSE06+SOC single point with band energies, 4 runs (22 atoms, 18 k-points, light settings): from 55 s (bands at 6 k-points) to 2.3 min (bands at 9 k-points) on 32 vCPUs, summing to 6.4 min.", "BoltzTraP2, band interpolation and Boltzmann transport (22 atoms, 15 bands, 235 irreducible k-points): 6 s on 4 vCPUs (Intel Xeon).", "BoltzTraP2, band interpolation and search for valleys (22 atoms, 15 bands, 235 irreducible k-points): 3 s on 4 vCPUs (Intel Xeon).", "Together these used 4.5 vCPU-hours."]}}